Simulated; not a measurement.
{"formula": "BiAlO3", "space_group": "R3m", "property": "pair of antisites", "of": {"defect": "Al and Bi on each other's sites", "ends_as": "another defect, in which an exchanged atom lies far from the site that it was given", "charge": 0}, "method": {"name": "r²SCAN supercell, relaxed in a fixed cell", "program": "dft", "known_error": "It wasn't checked against measurement; in our tests larger cells changed it by up to 0.52 eV, and may change it by more where the two atoms aren't neighbours or leave their sites."}, "notes": ["Two nearby atoms of unlike elements, from among Al and Bi, were exchanged in a supercell of 80 atoms that repeats every 10.7 Å, and all atoms were relaxed in the fixed cell.", "Only the neutral defect was calculated, though in a crystal with a gap a charged one may cost less.", "The values leave out spin–orbit coupling.", "The remaining notes are on the crystal's structure and ground state.", "A measured crystal that otherwise matches it is reported with a distortion to a lower symmetry, which the calculated one lacks.", "The measured crystal that matches it was made under high pressure, and may be only metastable at normal pressure.", "With spin–orbit coupling a gap in r²SCAN is usually too narrow, so it needn't be nearer the real one than the gap without."], "caution": "Some of these results are doubtful; see the notes after them.", "values": {"energy_to_exchange_two_nearby_atoms_eV": 3.67}, "structure": {"cell": {"a": 5.375, "c": 6.728}, "sites": [["Bi", "3a", 0, 0, 0], ["Al", "3a", 0, 0, 0.4416], ["O", "9b", 0.161, 0.839, 0.2483]], "relaxed_in": "r²SCAN", "starting_structure": "a calculated one from the Open Quantum Materials Database"}, "ground_state": {"method": "r²SCAN", "program": "dft", "energy_above_hull_meV_per_atom": 57, "magnetic_order": "none"}, "notes_on_the_results": {"notes": ["Another defect let the crystal relax to a form that is 3 meV per atom lower, so the crystal is unstable at 0 K, and these numbers are for the undistorted form.", "The cheapest pair is Al–Bi (3.19 Å), whose exchange takes 3.67 eV.", "The exchanged Bi ends 1.1 Å and the exchanged Al ends 1.1 Å from the site that it was given, so the energy is that of what the swap turns into, and not of a plain pair of antisites. The distances that shorten by 0.4 Å or more, to under 3.6 Å, are 1 Al–O from 2.24 to 1.69 Å, 2 Al–O from 2.75 to 1.88 Å, 2 Bi–O from 2.75 to 2.34 Å, 1 Al–Bi from 3.83 to 3.09 Å, 1 Al–Al from 3.45 to 2.78 Å, 1 Al–Bi from 3.83 to 3.26 Å and 19 more, which may include new bonds. In all, 1 Al, 1 Bi and 1 O move by 1.1 to 2.5 Å.", "The crystal's gap in r²SCAN is 3.21 eV, and the swap leaves no level deep in it, and no free electrons or holes. Its filled levels lie up to about 0.2 eV above the valence band.", "One Al lies 6.1 Å away, about as far as the supercell reaches, yet its bond to one O, which is 5.7 Å from the defect, goes from 1.98 to 2.23 Å. So the distortion may be that of the defect and its copies together, and a lone one's may differ. A learned potential (PET-OMat) finds the crystal itself ready to distort, which may be its own error, so DFT started from the undistorted crystal. Other minima weren't looked for, and one may be lower. Also relaxed: Al–Bi (2.97 Å), 4.09 eV higher.", "The remaining notes are on the crystal's structure and ground state.", "The crystal's relaxation began in space group Cm with 5 atoms in the primitive cell, and ended within 0.03 Å of the higher symmetry of space group R3m.", "Another structure of this formula, one built by analogy with a form of BiGaO₃, in space group Pcca, lies 10 meV per atom below the crystal.", "Without spin–orbit coupling, a wide gap in r²SCAN of an oxide of Bi is typically within about 10% of the measured edge of absorption."]}, "run_times": {"this_property": ["The learned potential PET-OMat, relaxations of a supercell with an antisite pair (80 atoms, 2 defect positions): 38 s on 16 vCPUs (Intel Xeon).", "r²SCAN relaxation in a fixed cell, 3 runs (80 atoms, 9 k-points): from 38 s (6 steps) to 2.7 min (24 steps) on 16 vCPUs (Intel Xeon), summing to 4.1 min.", "r²SCAN single point, 5 runs (80 atoms): from 30 s (16 k-points) to 68 s (9 k-points, spin-polarised) on 16 vCPUs (Intel Xeon), summing to 4.4 min.", "r²SCAN single point, 2 runs (5 atoms): 6 s (144 k-points) and 12 s (256 k-points) on 4 vCPUs (Intel Xeon).", "Together these used 2.5 vCPU-hours.", "Its runs, timed or not, include those on the perfect crystal."]}}